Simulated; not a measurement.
{"material": "amorphous SiO₂/largely crystalline HfO₂ with an oxide layer of Ba, at 10.9×10¹⁴ cations/cm²", "family": "thinner and thicker dipole layers between amorphous silica and largely crystalline hafnia", "design": {"dopant": "Ba", "codopant": null, "share": 50, "cations": 12}, "added_cations_1e14_per_cm2": {"Ba": 10.88}, "method": "Learned potentials made this structure. NEP89 quenched the two films, and PET-MAD relaxed them, and then, with every mass set to 25 u, melted the middle of the stack at 5000 K, held it at 3200 K for 4.5 ps, cooled it to 1400 K in 9 ps and then to 100 K, and relaxed it. r²SCAN at 500 eV (PAW, Γ point, dipole correction) then relaxed it for up to 12 steps, towards 0.12 eV/Å. Atoms tagged 0 stayed where the potentials put them, and those tagged 2 moved as one body. The undoped stacks' and crystalline oxides' values were calculated beforehand in the DFT code, with the same PAW files. A threshold shift is the vacuum step of a blank, which is the same stack with a layer of HfO₂, less this stack's. The blank's layer has as many cations as this one. What HSE06 adds to the blank is taken from a blank with eight. No cell was tested for whether bonds still join the silica to the hafnia.", "check_against_measurements": "At this dose the method failed its check. With La, Al and Y, mean shifts from the blank were 0.37 V off, where predicting no shift gives 0.29, though the three came out in the measured order. From the stack with no layer, which wasn't the check's zero, they were 0.20 V off. The measured values were interpolated or scaled from other doses, and the other elements and quantities are unchecked at this one. No measured shift was compared for Ba.", "limits": "There is no silicon channel, gate metal or fixed charge, and the layer was put at the interface by hand. The potentials have no explicit long-range electrostatics. PET-MAD's energies favour large dipoles more than r²SCAN's do, so it probably exaggerates differences between layers. The slab's free faces can set its gap. The melt's height is fixed by an assumed volume for each oxide, which the added thickness mostly repeats.", "note": "This is one small glass. Its step scatters from glass to glass by 0.6 to 1.2 V, depending on the layer, so only the mean of many is a prediction. A state's shares are as the DFT code divides it among the atoms, and another division would give other shares.", "zero_of_the_shifts": "The blank only adds HfO₂ to HfO₂, which should shift nothing, yet its vacuum step lies 0.41 ± 0.05 V from that of the stack with no layer, for an unknown cause. So the zero of these shifts is unsure by about that much, and those from the blank were mostly more negative than the measured ones.", "threshold_shift_of_all_cells_V": {"mean": -1.905, "standard_error": 0.092, "cells": 128, "mean_from_the_stack_with_no_layer": -1.495}, "r2SCAN": {"vacuum_step_hafnia_less_silica_eV": 0.036, "slab_gap_eV": 3.109, "highest_filled_state_shares": {"O": 0.86, "Si": 0.0, "Hf": 0.0, "Ba": 0.14}, "lowest_empty_state_shares": {"O": 0.54, "Si": 0.04, "Hf": 0.03, "Ba": 0.39}, "threshold_shift_V": -2.123, "largest_force_left_eV_per_angstrom": 0.109, "dopants": {"Ba": {"effective_coordination_number": 4.79, "oxygen_bond_angstrom": 2.642, "share_of_its_oxygens_on_Si": 0.45, "share_of_its_oxygens_on_Hf": 0.41}}, "Si_O_Si_bridges": 44, "oxygens_on_one_Si": 8, "O_O_bonds": 0}, "structure_from_the_learned_potentials": {"cell_angstrom": [10.5, 10.5, 31.0], "elements": "O O Si O Si O O O O O Si Si O O O O O O O Si O O Si O O O O O Si O O O O Si O Si O Si O O Si O O O Si O O O Si O Si Si Si Si Si O O O O O O O O O Si Si Si Si O Si O Si O O O Hf O O O O O O O Hf Hf O O O O O Hf Hf O O O O O O Hf Hf O O Hf O Hf O O Hf Hf O Hf Hf O O Hf O Hf O O Hf O O O O O O Hf O Hf O O Hf O O O Hf O Hf Hf O O Hf Hf O O O Ba O Ba Ba Ba O O O O Ba Ba O Ba O Ba Ba Ba O Ba O Ba O", "tags": "111011001000011111000100110010101011101010011011010000000011000001111111212212121112222111212211112111111221122112221222212122221122111211222112111111111111111111111111", "positions_angstrom": [[2.748, 4.552, 12.252], [10.14, 4.625, 9.271], [2.208, 0.466, 9.318], [2.556, 7.418, 8.572], [2.718, 2.949, 12.531], [4.995, 0.371, 12.187], [2.048, 0.667, 7.745], [3.734, 3.728, 5.811], [1.628, 9.508, 9.756], [0.396, 8.59, 7.527], [4.088, 7.032, 8.221], [5.14, 9.681, 6.692], [4.251, 5.845, 7.134], [3.117, 2.614, 14.029], [6.046, 9.483, 14.111], [7.457, 4.282, 12.508], [0.132, 7.324, 9.742], [0.481, 5.529, 11.585], [7.866, 5.01, 7.422], [4.957, 4.532, 6.495], [5.914, 10.472, 7.894], [8.149, 0.033, 9.292], [1.022, 4.642, 8.385], [4.654, 8.32, 7.431], [6.325, 1.622, 10.346], [6.436, 8.757, 10.03], [7.579, 8.41, 7.723], [7.849, 2.363, 8.161], [0.163, 1.461, 11.246], [9.134, 9.117, 5.65], [9.136, 2.007, 10.683], [1.551, 3.405, 7.473], [7.057, 4.26, 9.816], [1.189, 8.236, 8.875], [4.332, 7.514, 15.636], [10.058, 5.901, 10.287], [4.882, 8.288, 12.018], [7.139, 3.821, 8.241], [2.591, 7.022, 11.373], [9.204, 5.132, 5.279], [2.123, 5.553, 11.148], [6.347, 9.361, 5.617], [3.873, 10.435, 6.019], [2.122, 4.964, 9.575], [3.217, 8.659, 15.378], [7.524, 7.031, 5.536], [6.271, 6.32, 11.513], [1.159, 1.497, 9.958], [2.306, 0.413, 6.161], [3.775, 0.585, 9.776], [7.704, 5.474, 5.873], [7.001, 9.549, 8.717], [0.225, 5.644, 5.667], [2.143, 3.384, 5.931], [7.676, 8.526, 6.097], [5.615, 3.677, 7.712], [6.231, 4.824, 5.467], [2.024, 1.841, 5.428], [4.836, 6.759, 9.591], [10.433, 0.125, 12.06], [0.423, 7.21, 5.211], [0.58, 5.734, 7.26], [1.295, 9.807, 5.495], [1.266, 4.502, 5.102], [0.193, 8.676, 5.935], [5.579, 7.582, 10.758], [7.33, 5.12, 11.166], [7.88, 1.59, 9.667], [8.591, 6.103, 10.836], [4.842, 9.522, 13.085], [3.892, 2.507, 11.441], [4.783, 1.281, 10.864], [9.171, 6.918, 24.063], [3.39, 9.363, 13.837], [7.422, 9.671, 25.837], [5.674, 8.382, 25.457], [2.879, 10.46, 19.911], [2.176, 4.398, 23.874], [5.578, 8.102, 20.242], [3.926, 1.988, 25.896], [5.662, 5.619, 20.344], [2.06, 2.465, 20.287], [7.454, 5.571, 22.205], [9.178, 3.14, 25.461], [0.423, 0.554, 24.363], [5.68, 4.39, 23.877], [0.427, 1.988, 25.89], [1.722, 8.01, 15.399], [3.991, 2.447, 18.159], [5.962, 2.95, 20.001], [9.172, 8.383, 25.456], [9.034, 9.505, 21.747], [3.919, 9.672, 25.831], [7.423, 7.231, 25.884], [7.429, 3.02, 22.113], [3.924, 8.313, 22.037], [4.015, 3.04, 21.668], [7.378, 0.338, 22.265], [7.423, 5.799, 24.357], [7.375, 1.63, 20.666], [3.994, 0.368, 22.253], [3.904, 5.503, 22.236], [5.619, 9.484, 21.732], [0.293, 2.995, 21.905], [2.423, 9.638, 21.7], [3.921, 7.233, 25.883], [3.924, 4.428, 25.829], [2.157, 4.001, 21.727], [0.21, 1.584, 20.277], [0.419, 9.674, 25.828], [3.922, 5.801, 24.357], [7.419, 6.878, 20.424], [7.372, 8.356, 21.908], [7.428, 1.986, 25.898], [3.924, 0.554, 24.369], [0.425, 4.429, 25.825], [3.84, 6.834, 20.55], [5.677, 9.641, 23.879], [2.174, 6.921, 24.059], [5.678, 3.136, 25.464], [2.176, 1.668, 24.075], [0.477, 0.053, 21.912], [5.673, 6.915, 24.067], [1.833, 7.978, 20.633], [2.171, 9.644, 23.873], [9.176, 4.393, 23.874], [2.176, 3.14, 25.459], [5.677, 1.665, 24.082], [4.012, 1.743, 20.004], [9.498, 7.976, 20.586], [9.174, 1.669, 24.077], [7.425, 0.552, 24.37], [0.369, 5.546, 22.181], [9.031, 2.773, 20.036], [3.767, 6.937, 18.559], [2.172, 8.385, 25.453], [0.511, 6.771, 18.292], [5.69, 4.207, 21.766], [0.423, 5.803, 24.352], [7.428, 4.427, 25.832], [9.168, 9.644, 23.877], [9.135, 4.201, 21.742], [0.411, 6.512, 20.25], [0.424, 7.233, 25.879], [7.04, 4.552, 15.916], [1.092, 2.51, 12.209], [2.323, 1.839, 16.442], [0.275, 4.138, 16.096], [1.024, 8.286, 12.785], [6.435, 6.7, 14.22], [1.379, 9.201, 18.18], [5.754, 0.37, 20.151], [9.074, 5.455, 20.141], [3.288, 9.859, 16.476], [0.428, 1.22, 18.334], [5.572, 4.69, 17.997], [8.485, 10.066, 13.769], [2.188, 5.327, 20.227], [9.056, 2.717, 17.158], [7.304, 7.016, 18.444], [9.829, 3.921, 13.764], [2.246, 5.784, 16.775], [9.037, 6.414, 16.678], [8.924, 0.26, 20.2], [6.235, 2.771, 14.236], [8.475, 1.888, 14.806], [5.432, 8.835, 17.863], [8.73, 7.664, 14.502]]}, "structure_after_r2SCAN": {"cell_angstrom": [10.5, 10.5, 31.0], "elements": "O O Si O Si O O O O O Si Si O O O O O O O Si O O Si O O O O O Si O O O O Si O Si O Si O O Si O O O Si O O O Si O Si Si Si Si Si O O O O O O O O O Si Si Si Si O Si O Si O O O Hf O O O O O O O Hf Hf O O O O O Hf Hf O O O O O O Hf Hf O O Hf O Hf O O Hf Hf O Hf Hf O O Hf O Hf O O Hf O O O O O O Hf O Hf O O Hf O O O Hf O Hf Hf O O Hf Hf O O O Ba O Ba Ba Ba O O O O Ba Ba O Ba O Ba Ba Ba O Ba O Ba O", "tags": "111011001000011111000100110010101011101010011011010000000011000001111111212212121112222111212211112111111221122112221222212122221122111211222112111111111111111111111111", "positions_angstrom": [[2.805, 4.623, 12.199], [10.144, 4.613, 9.269], [2.195, 0.468, 9.318], [2.556, 7.418, 8.572], [2.722, 3.014, 12.422], [5.013, 0.457, 12.142], [2.048, 0.667, 7.745], [3.734, 3.728, 5.811], [1.597, 9.517, 9.751], [0.396, 8.59, 7.527], [4.088, 7.032, 8.221], [5.14, 9.681, 6.692], [4.251, 5.845, 7.134], [3.169, 2.63, 13.887], [5.941, 9.609, 14.143], [7.346, 4.27, 12.462], [0.11, 7.321, 9.707], [0.513, 5.556, 11.553], [7.866, 5.01, 7.422], [4.957, 4.532, 6.495], [5.914, 10.472, 7.894], [8.153, 0.034, 9.281], [1.022, 4.642, 8.385], [4.654, 8.32, 7.431], [6.311, 1.644, 10.276], [6.43, 8.774, 10.02], [7.579, 8.41, 7.723], [7.849, 2.363, 8.161], [0.162, 1.533, 11.214], [9.134, 9.117, 5.65], [9.122, 2.039, 10.658], [1.551, 3.405, 7.473], [7.029, 4.296, 9.79], [1.189, 8.236, 8.875], [4.169, 7.646, 15.438], [10.057, 5.899, 10.278], [4.902, 8.359, 12.01], [7.139, 3.821, 8.241], [2.592, 7.093, 11.309], [9.204, 5.132, 5.279], [2.148, 5.614, 11.112], [6.347, 9.361, 5.617], [3.873, 10.435, 6.019], [2.131, 4.984, 9.549], [3.078, 8.822, 15.202], [7.524, 7.031, 5.536], [6.27, 6.37, 11.492], [1.15, 1.521, 9.921], [2.306, 0.413, 6.161], [3.765, 0.549, 9.756], [7.704, 5.474, 5.873], [7.001, 9.549, 8.717], [0.225, 5.644, 5.667], [2.143, 3.384, 5.931], [7.676, 8.526, 6.097], [5.615, 3.677, 7.712], [6.231, 4.824, 5.467], [2.024, 1.841, 5.428], [4.847, 6.775, 9.581], [10.462, 0.207, 12.044], [0.423, 7.21, 5.211], [0.58, 5.734, 7.26], [1.295, 9.807, 5.495], [1.266, 4.502, 5.102], [0.193, 8.676, 5.935], [5.555, 7.618, 10.756], [7.286, 5.141, 11.148], [7.877, 1.59, 9.654], [8.595, 6.069, 10.845], [4.791, 9.621, 13.049], [3.852, 2.558, 11.29], [4.77, 1.319, 10.801], [9.075, 7.29, 23.758], [3.28, 9.497, 13.656], [7.325, 10.043, 25.531], [5.578, 8.754, 25.152], [2.771, 10.806, 19.61], [2.08, 4.771, 23.568], [5.486, 8.456, 19.961], [3.829, 2.36, 25.59], [5.559, 5.979, 20.048], [1.961, 2.829, 19.987], [7.358, 5.94, 21.891], [9.081, 3.512, 25.156], [0.327, 0.927, 24.057], [5.583, 4.762, 23.571], [0.331, 2.361, 25.585], [1.573, 8.208, 15.238], [3.902, 2.777, 17.882], [5.859, 3.313, 19.72], [9.076, 8.755, 25.15], [8.93, 9.867, 21.447], [3.822, 10.045, 25.526], [7.326, 7.603, 25.578], [7.327, 3.383, 21.831], [3.834, 8.687, 21.749], [3.913, 3.404, 21.375], [7.272, 0.7, 21.966], [7.327, 6.172, 24.051], [7.272, 1.996, 20.387], [3.894, 0.743, 21.93], [3.799, 5.863, 21.93], [5.526, 9.855, 21.43], [0.202, 3.354, 21.631], [2.328, 9.992, 21.41], [3.824, 7.605, 25.577], [3.827, 4.8, 25.523], [2.063, 4.362, 21.43], [0.125, 1.93, 20.034], [0.323, 10.046, 25.522], [3.825, 6.174, 24.051], [7.314, 7.236, 20.134], [7.278, 8.719, 21.601], [7.331, 2.358, 25.592], [3.828, 0.927, 24.064], [0.329, 4.801, 25.519], [3.744, 7.208, 20.283], [5.581, 10.013, 23.573], [2.078, 7.293, 23.754], [5.581, 3.509, 25.158], [2.08, 2.041, 23.769], [0.378, 0.411, 21.606], [5.577, 7.287, 23.761], [1.728, 8.324, 20.377], [2.074, 10.017, 23.568], [9.079, 4.766, 23.568], [2.08, 3.512, 25.154], [5.58, 2.038, 23.776], [3.917, 2.086, 19.738], [9.413, 8.343, 20.295], [9.078, 2.041, 23.772], [7.329, 0.924, 24.064], [0.272, 5.903, 21.883], [8.943, 3.125, 19.775], [3.659, 7.318, 18.304], [2.076, 8.757, 25.147], [0.408, 7.092, 18.037], [5.591, 4.568, 21.471], [0.326, 6.176, 24.046], [7.332, 4.799, 25.526], [9.071, 10.016, 23.571], [9.034, 4.555, 21.448], [0.309, 6.863, 19.996], [0.328, 7.605, 25.573], [6.98, 4.686, 15.728], [1.086, 2.618, 12.125], [2.164, 2.096, 16.267], [0.21, 4.258, 15.932], [0.898, 8.318, 12.713], [6.361, 6.792, 14.164], [1.246, 9.5, 17.927], [5.66, 0.726, 19.842], [8.979, 5.808, 19.837], [3.182, 10.063, 16.247], [0.296, 1.509, 18.099], [5.429, 5.034, 17.737], [8.398, 10.163, 13.636], [2.088, 5.674, 19.916], [8.888, 2.917, 17.003], [7.193, 7.338, 18.137], [9.707, 4.001, 13.669], [2.146, 5.975, 16.714], [8.983, 6.584, 16.511], [8.801, 0.615, 19.903], [6.088, 2.805, 14.205], [8.395, 1.954, 14.679], [5.338, 9.168, 17.571], [8.706, 7.749, 14.261]]}, "run_times": ["melt and quench of 2 cells with the learned potential PET-MAD, 64 runs (168 atoms): 2,013 to 5,289 s each on 4 vCPUs (AMD EPYC, Intel Xeon).", "r²SCAN relaxation, 127 runs (168 atoms): 137 to 1,746 s each on 16 vCPUs (AMD EPYC, Intel Xeon).", "HSE06 single point, 4 runs (168 atoms): 495 to 1,125 s each on 16 vCPUs (AMD EPYC, Intel Xeon).", "r²SCAN relaxation (168 atoms): 643 s on 16 vCPUs (AMD EPYC)."]}